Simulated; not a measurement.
{"formula": "PbCO3", "space_group": "Pnma", "property": "relaxed structure and ground state", "method": {"name": "vdW-DF-cx", "program": "VASP 6.6.1", "in_general": "The crystal is relaxed with density functional theory in VASP, a plane-wave PAW code, using vdW-DF-cx, a nonlocal van der Waals functional, with spin. DFT starts from a learned potential's guess (PET-MAD or PET-OMat) where that lies near the starting structure, and from the starting structure too where the guess goes far. A few collinear magnetic orders are tried wherever a moment survives, and the relaxation keeps the starting symmetry unless such an order lowers it. All this is at 0 K, for perfectly ordered crystals, without zero-point energy, spin–orbit coupling or a Hubbard U. VASP gives the energies, forces and stresses, and our own optimiser moves the atoms and the cell, with the stress corrected for the finite cutoff.", "caveats": ["Spin–orbit coupling, which is left out, may narrow this gap. In our tests on 186 insulators with lead, pooled over methods from PBE and r²SCAN to hybrids and G₀W₀, it took 0.3 eV off the gap in the median, and up to 1.4."]}, "structure": {"cell": {"a": 6.049, "b": 5.193, "c": 8.502}, "sites": [["Pb", "4c", 0.2454, 0.25, 0.0826], ["C", "4c", 0.0913, 0.25, 0.7381], ["O", "4c", 0.1017, 0.25, 0.5856], ["O", "8d", 0.0931, 0.0337, 0.8147]], "relaxed_in": "vdW-DF-cx", "starting_structure": "a measured one from the Crystallography Open Database", "before_relaxation": {"space_group": "Pnma", "cell": {"a": 6.141, "b": 5.179, "c": 8.492}, "sites": [["Pb", "4c", 0.2456, 0.25, 0.083], ["C", "4c", 0.0872, 0.25, 0.7378], ["O", "4c", 0.0965, 0.25, 0.587], ["O", "8d", 0.0889, 0.0356, 0.814]]}}, "values": {"volume_Å3_per_atom": 13.35, "density_g_per_cm3": 6.65, "formation_energy_eV_per_atom": -1.45, "band_gap_eV": 3.27, "least_direct_gap_eV": 3.35, "magnetic_order": "none"}, "measured": ["Measured at an unlisted temperature: a = 6.141 Å, b = 5.179 Å and c = 8.492 Å (Chevrier et al., Zeitschrift für Kristallographie, 1992; COD 9008411). The relaxed volume is 1.1% smaller. In the measured cell, the relaxed fractional coordinates put every atom within 0.04 Å of its measured place."], "notes_on_the_results": {"notes": ["Relaxed PbCO₃: space group Pnma, 20 atoms in the primitive cell, 13.35 Å³ per atom, 6.65 g/cm³", "Neighbours: Pb has 9 O at 2.59 to 2.76 Å. C has 3 O at 1.30 Å. O1 has 1 C at 1.30 Å and 3 Pb (1 at 2.59 and 2 at 2.76 Å). O2 has 1 C at 1.30 Å and 3 Pb (1 at 2.65, 1 at 2.67 and 1 at 2.70 Å). The shortest Pb–C distance is 3.07 Å.", "Formation energy: −1.450 eV per atom, from fcc Pb (space group Fm-3m), graphite (space group P6_3/mmc) and O₂ molecules.", "Magnetism: no moments survive from a start with parallel spins.", "Band gap (vdW-DF-cx): 3.27 eV, indirect, from a point near k = (0, 0.25, 0) to Γ. The least direct gap is 3.35 eV, at Γ. Spin–orbit coupling, which is left out, may narrow this gap. In our tests on 186 insulators with lead, pooled over methods from PBE and r²SCAN to hybrids and G₀W₀, it took 0.3 eV off the gap in the median, and up to 1.4. Here k is in the reciprocal axes of the conventional cell."]}, "run_times": {"this_calculation": ["VASP, vdW-DF-cx single point (20 atoms, 24 k-points, spin-polarised, light settings): 56 s on 32 vCPUs (Intel Xeon).", "The learned potential PET-OMat, finite-difference Hessian to precondition DFT's relaxation, 2 runs (20 atoms): 9 to 10 s each on 4 vCPUs (AMD EPYC).", "VASP, vdW-DF-cx relaxation, 2 runs (20 atoms): 2.6 min (24 k-points, 4 steps) and 3.2 min (90 k-points, 3 steps) on 32 vCPUs (Intel Xeon).", "VASP, vdW-DF-cx single point with band energies (20 atoms, 36 k-points, bands at 82 k-points): 2.2 min on 32 vCPUs (Intel Xeon).", "Together these used 4.8 vCPU-hours."]}}